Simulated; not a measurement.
{"formula": "Ta6SnSb", "space_group": "Pm-3", "property": "plasma frequency and Fermi velocity", "method": {"name": "r²SCAN", "program": "The DFT code and BoltzTraP2 26.3.1", "known_error": "In our tests on 28 metals, its plasma frequencies missed the measured ones by 13% in the median and were mostly too high, most of all in the magnets Fe and FeSn, at 1.7 and 2.6 times the measured."}, "notes": ["BoltzTraP2 interpolated the bands from 226 irreducible k-points. The sums over the Fermi surface are at 300 K, without spin–orbit coupling. The plasma frequency is Drude's, unscreened. All electrons are taken to have one mean free path λ, which isn't calculated. Correlations that make electrons heavier are left out."], "structure": {"cell": {"a": 5.282}, "sites": [["Ta", "6f", 0.2511, 0, 0.5], ["Sn", "1a", 0, 0, 0], ["Sb", "1b", 0.5, 0.5, 0.5]], "relaxed_in": "r²SCAN", "starting_structure": "a calculated one from the Open Quantum Materials Database"}, "values": {"plasma_frequency_eV": 3.3, "rms_fermi_velocity_1e5_m_per_s": 3.32, "resistivity_times_mean_free_path_1e-16_ohm_m2": 16.7}, "ground_state": {"method": "r²SCAN", "program": "dft", "energy_above_hull_meV_per_atom": 0, "magnetic_order": "none"}, "notes_on_the_results": {"notes": ["On their own k-mesh, these sums have 0.70 states per eV and atom at the Fermi level."]}, "run_times": {"this_property": ["r²SCAN single point with band energies, 2 runs (8 atoms, 432 k-points): 14 s (bands at 38 k-points) and 19 s (bands at 88 k-points) on 4 vCPUs (AMD EPYC).", "r²SCAN single point with band energies, 3 runs (8 atoms, 432 k-points): from 10 s (bands at 226 k-points) to 14 s (bands at 320 k-points) on 16 vCPUs (AMD EPYC), summing to 35 s.", "BoltzTraP2, band interpolation and Boltzmann transport, 3 runs (8 atoms, 10 bands): from 3 s (38 irreducible k-points) to 4 s (226 irreducible k-points) on 4 vCPUs (AMD EPYC), summing to 10 s.", "Together these used 12 vCPU-minutes."]}}